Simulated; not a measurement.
{"formula": "Tc2O2F3", "space_group": "C2/c", "property": "band gap", "method": {"name": "HSE06, without phonons or spin–orbit coupling", "program": "dft", "known_error": "In our one test on a magnet of a 4d or 5d metal HSE06's gap was about 2 eV wider than the measured one, and in 44 magnetic insulators of 3d metals it missed by 0.7 eV on average."}, "notes": ["Whether the gap is direct is judged in the zone of the magnetic cell, which is twice as large as the crystal's primitive cell and folds its bands.", "An atomic sphere holds only a third to three quarters of a 4d or 5d ion's spin.", "The remaining notes are on the crystal's structure and ground state.", "r²SCAN can choose the wrong magnetic order, or give one to a crystal that really has none."], "values": {"band_gap_eV": 1.19, "gap_type": "direct", "least_direct_gap_eV": 1.19, "sizes_of_the_largest_moments_within_atomic_spheres_μB": {"Tc": 0.87}}, "structure": {"cell": {"a": 12.449, "b": 5.001, "c": 5.491, "beta": 108.63}, "sites": [["Tc", "8f", 0.1604, 0.2461, 0.3237], ["O", "8f", 0.1984, 0.069, 0.661], ["F", "4e", 0, 0.0983, 0.25], ["F", "8f", 0.104, 0.4287, 0.9763]], "relaxed_in": "r²SCAN", "starting_structure": "a guess, made by putting other elements into another crystal's structure, and relaxing or resizing it with learned potentials"}, "ground_state": {"method": "r²SCAN", "program": "dft", "energy_above_hull_meV_per_atom": 0, "band_gap_eV": 0.47, "magnetic_order": "antiferromagnetic"}, "run_times": {"this_property": ["HSE06 single point with band energies (28 atoms, 24 k-points, bands at 7 k-points, spin-polarised): 1.8 min on 16 vCPUs (Intel Xeon)."]}}